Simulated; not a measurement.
{"formula": "K2MgCl3F", "space_group": "Immm", "property": "effective masses", "method": {"name": "r²SCAN without spin–orbit coupling or phonons, as the bare bands' conductivity masses, averaged over each edge's carriers at 300 K", "program": "The DFT code and BoltzTraP2 26.3.1", "known_error": "In our tests against HSE06 with spin–orbit coupling, r²SCAN's mean masses were 8% off for the electrons of 12 semiconductors and 13% off for the holes of nine, which were mostly too light."}, "notes": ["A carrier's mass is the harmonic mean over directions.", "The distance to the next band is the least at one k-point, among the states within 0.1 eV of the edge.", "The remaining notes are on the crystal's structure and ground state.", "The gap of a halide in r²SCAN is typically 25 to 35% too narrow, by our tests."], "values": {"electron_mass_mₑ": 0.44, "electron_masses_by_direction_mₑ": {"along b": 0.41, "along c": 0.42, "along a": 0.5}, "electron_density_of_states_mass_mₑ": 0.43, "effective_density_of_conduction_states_at_300_K_per_cm3": 7.2e+18, "conduction_bottom_at": "Γ", "distance_to_the_next_conduction_band_eV": 1.16, "hole_mass_mₑ": 2.2, "hole_masses_by_direction_mₑ": {"along a": 0.92, "along b": 6.2, "along c": 10}, "hole_density_of_states_mass_mₑ": 3.0, "effective_density_of_valence_states_at_300_K_per_cm3": 1.3e+20, "valence_top_at": "Γ", "distance_to_the_next_valence_band_eV": 0.03}, "structure": {"cell": {"a": 3.945, "b": 5.024, "c": 16.225}, "sites": [["K", "4i", 0, 0, 0.3514], ["Mg", "2a", 0, 0, 0], ["Cl", "2d", 0.5, 0, 0.5], ["Cl", "4i", 0, 0, 0.1583], ["F", "2b", 0, 0.5, 0.5]], "relaxed_in": "r²SCAN", "starting_structure": "a calculated one from the Alexandria database"}, "ground_state": {"method": "r²SCAN", "program": "dft", "energy_above_hull_meV_per_atom": 37, "magnetic_order": "none"}, "run_times": {"this_property": ["r²SCAN single point with band energies, 4 runs (7 atoms, 64 k-points): from 7 s (bands at 27 k-points) to 15 s (bands at 147 k-points) on 4 vCPUs (Intel Xeon), summing to 40 s.", "r²SCAN single point with band energies, 2 runs (7 atoms, 64 k-points, bands at 320 k-points): 7 to 8 s each on 16 vCPUs (Intel Xeon).", "BoltzTraP2, band interpolation and Boltzmann transport (7 atoms, 5 bands, 315 irreducible k-points): 18 s on 4 vCPUs (AMD EPYC).", "Together these used 7.9 vCPU-minutes."]}}